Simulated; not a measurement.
{"what": "The passage of one Bi atom through monolayer h-BN with no defect.", "series": ["Metals through monolayer h-BN with no defect (the metal changes)", "Bi through openings in monolayer h-BN (the opening changes)", "Bi through sheets with no defect (the sheet changes)"], "method": "Plane-wave PAW DFT in our DFT code, with a smooth cutoff about 510 eV, Gaussian smearing of 0.01 eV, a dipole correction and a search for lower electronic states at each minimum and top. Structures, and every value that names no other method, are from r²SCAN+rVV10 on Γ alone, at its own lattice constant. The values of HSE06+rVV10, rev-vdW-DF2, RPBE are single points at those structures, and not their own minima or saddles. HSE06's rVV10 has our DFT code's own fitted damping. RPBE has no dispersion. The periodic cell is neutral, with one guest, and the sheet free-standing, with no substrate, metal film or field. Energies are static, with no zero-point or thermal terms, and with collinear spin and no spin–orbit coupling.", "search": "The learned potential PET-MAD-S 1.6 proposed the structures: it dropped the atom on up to ten spots of each face (or of one, where they're alike) and put it at 16 random places in the sheet, all within 2.3 Å of the cell's middle, and relaxed 5 ways through, of which 2 had their minima relaxed in DFT. The minima and tops given here were then relaxed in r²SCAN+rVV10, with every atom free and the cell fixed, the tops by a climbing elastic band. The atom was also dropped on any of the usual sites that those lacked in r²SCAN+rVV10 itself. The path is the lowest over all those hops, which may be joined through copies by symmetry. Hops that looked far lower than the highest weren't climbed. No path was tried on which the atom stays behind in place of one of the sheet's, so a lower route may exist.", "lab_check": "The barriers are unchecked, as we found no measured one for a metal's passage through a known opening. Against related measurements, mostly on supported sheets or bulk crystals, r²SCAN+rVV10 missed two of our marks. Taking a top under the free atom's energy plus 0.3 eV as passable, it gave 4 of 5 reported outcomes (3 of them inferred with DFT's help), but not the only one that was blocked, Au at bilayer silica. For K on graphene it gave a binding 46% (0.46 eV) stronger, and a height just over 7% lower, than those on graphite, against marks of 25% and 7%. It met our marks on 6 bond lengths in graphene's holes (1.2% off on average; 4 are EXAFS fits of N-doped carbon powders) and on adatoms' sites and magnetism (5 of 6 right, but not Co's site).", "known_errors": "The search can miss a lower path or minimum. A second one, with other random starts and twice the effort, moved 5 of 58 random cases' barriers by over 0.1 eV: one down by 0.4 eV (53%), and four up by 8 to 14%. Another learned potential led DFT to a barrier over 0.1 eV lower in 2 of 27 (by 4 to 5%), and to such a deeper minimum in 1 of 28 (by 7% of its binding). Cells about twice as large moved 10 barriers by 0.05 eV on average (1.5% of their mean, but 45% of the smallest), and their binding energies by up to 7%, though the cases that depend most on the k-mesh weren't among them. In 4 cases VASP, on the same structures, differed by up to 0.02 eV in the barrier (at most 8%) and up to 0.13 eV in the binding energy (29% of that one).", "definitions": "A minimum counts if the guest has pulled none of the sheet's atoms from its place, or else only where no other was found. A landing is the lowest such one that an atom dropped from that side relaxed into, which can lie within the sheet, or at which the proposed paths stopped at over 0.5 Å from the middle on that side, if the way from there has the same top. A barrier is the path's top over that landing, so it leaves out the energy to get away again afterwards. The binding energy is the free atom's and the empty sheet's, less that of the deepest minimum that counts, which needn't lie on the path. A height is over the sheet's middle plane, as that lies about the atom. The solid metal is rhombohedral Bi.", "empty_sheet": {"cell": "B36N36", "unstrained_lattice_constant_A": 2.499, "faces_are_alike": true, "widest_straight_channel_radius_to_the_nuclei_A": 1.44, "buckling_A": 0.01, "cell_moment_muB": {"r²SCAN+rVV10": 0.0, "HSE06+rVV10": 0.0, "rev-vdW-DF2": 0.0, "RPBE": 0.0}, "highest_filled_and_lowest_empty_level_from_the_upper_vacuum_eV": {"r²SCAN+rVV10": [-6.04, -0.84], "HSE06+rVV10": [-6.58, -1.03]}}, "free_atom_moment_muB": {"r²SCAN+rVV10": 3.0, "HSE06+rVV10": 3.0, "rev-vdW-DF2": 3.0, "RPBE": 3.0}, "outcome": "In r²SCAN+rVV10 the cell's moment is 3 μB at the upper landing and 1 at the top, so the barrier assumes that the spin changes freely on the way.", "energies": {"barrier_from_above_eV": {"r²SCAN+rVV10": 11.16, "HSE06+rVV10": 11.28, "rev-vdW-DF2": 10.33, "RPBE": 10.26}, "binding_energy_eV": {"r²SCAN+rVV10": 0.18, "HSE06+rVV10": 0.19, "rev-vdW-DF2": 0.18, "RPBE": -0.12}, "top_over_the_free_atom_eV": {"r²SCAN+rVV10": 10.99, "HSE06+rVV10": 11.1, "rev-vdW-DF2": 10.15, "RPBE": 10.38}, "deepest_minimum_over_the_solid_metal_eV": {"r²SCAN+rVV10": 2.37}, "top_over_the_solid_metal_eV": {"r²SCAN+rVV10": 13.53}}, "agreement": {"barrier_from_above": "The 4 functionals span 1.02 eV (9% of r²SCAN+rVV10's value), and agree on the sign.", "binding_energy": "The 4 functionals span 0.31 eV (172% of r²SCAN+rVV10's value), and differ in sign.", "top_over_the_free_atom": "The 4 functionals span 0.95 eV (9% of r²SCAN+rVV10's value), and agree on the sign."}, "rates": {"about": "log₁₀ of the passages a second of an atom at the upper landing, by Arrhenius's law with an assumed, and not calculated, attempt frequency of 10¹³ per second. It leaves out getting away on the far side, and the atom's leaving by easier ways.", "at_100_C": {"r²SCAN+rVV10": -137.7, "HSE06+rVV10": -139.3, "rev-vdW-DF2": -126.5, "RPBE": -125.6, "spread_in_decades": 13.8}, "at_400_C": {"r²SCAN+rVV10": -70.6, "HSE06+rVV10": -71.5, "rev-vdW-DF2": -64.3, "RPBE": -63.8, "spread_in_decades": 7.6}}, "landing_from_above": {"height_A": 3.53, "nearest_neighbours_A": {"N": [3.54], "B": [3.77, 3.83, 3.84]}, "guest_hirshfeld_moment_muB": 2.82, "guest_bader_charge_e": 0.03, "largest_move_of_a_sheet_atom_A": 0.05, "cell_moment_muB": {"r²SCAN+rVV10": 3.0, "HSE06+rVV10": 3.0, "rev-vdW-DF2": 3.0, "RPBE": 3.0}, "highest_filled_and_lowest_empty_level_from_the_upper_vacuum_eV": {"r²SCAN+rVV10": [-5.32, -2.78], "HSE06+rVV10": [-5.59, -2.87]}}, "top_of_the_path": {"height_A": 0.05, "nearest_neighbours_A": {"N": [2.13], "B": [2.17, 2.37]}, "guest_hirshfeld_moment_muB": 0.61, "guest_bader_charge_e": 0.6, "sheet_bonds_opened": ["B–N from 1.44 to 4.13 Å", "B–N from 1.44 to 3.93 Å"], "largest_move_of_a_sheet_atom_A": 2.65, "cell_moment_muB": {"r²SCAN+rVV10": 1.0, "HSE06+rVV10": 1.0, "rev-vdW-DF2": 1.0, "RPBE": 1.0}, "highest_filled_and_lowest_empty_level_from_the_upper_vacuum_eV": {"r²SCAN+rVV10": [-4.38, -3.13], "HSE06+rVV10": [-4.72, -3.01]}, "energy_of_bending_the_sheet_alone_eV": 12.81}, "path": {"about": "From above to below, in r²SCAN+rVV10. Energies count from the landing from above, and the images' include the smearing's entropy.", "steps": [{"minimum_eV": 0.0, "height_A": 3.53, "nearest_neighbours_A": {"N": [3.54], "B": [3.77, 3.83, 3.84]}}, {"hop": "climbed", "top_eV": 11.16, "images_height_A": [3.53, 3.34, 2.4, 2.35, 0.05, -1.79, -2.15, -3.52, -3.53], "images_eV": [0.0, 0.26, 4.67, 6.77, 11.16, 7.86, 7.08, 0.21, 0.0], "images_cell_moment_muB": [3.0, 3.0, 1.0, 1.0, 1.0, 1.0, 1.0, 3.0, 3.0]}, {"minimum_eV": 0.0, "height_A": -3.53, "nearest_neighbours_A": {"N": [3.54], "B": [3.77, 3.83, 3.84]}}], "higher_paths_tops_eV": [12.74]}, "structures": {"about": "Cartesian positions in Å, from r²SCAN+rVV10, of the guest and of 24 of the sheet's atoms about its way.", "cell": [[14.996, 0.0, 0.0], [-7.498, 12.987, 0.0], [0.0, 0.0, 14.0]], "empty": ["B 0.00 1.44 0.00", "N 1.25 0.72 0.00", "B -1.25 3.61 0.00", "N 0.00 2.89 0.00", "B 2.50 -2.89 0.00", "B 1.25 -0.72 0.00", "N 2.50 -1.44 0.00", "B 2.50 1.44 0.00", "N 3.75 0.72 0.00", "B 1.25 3.61 0.00", "N 2.50 2.89 0.00", "B 3.75 -0.72 0.00", "N -3.75 0.72 0.00", "B -2.50 -2.89 0.00", "N -1.25 -3.61 0.00", "B -3.75 -0.72 0.00", "N -2.50 -1.44 0.00", "B -2.50 1.44 0.00", "N -1.25 0.72 0.00", "N -2.50 2.89 0.00", "B 0.00 -2.89 0.00", "N 1.25 -3.61 0.00", "B -1.25 -0.72 0.00", "N 0.00 -1.44 0.00"], "landing_from_above": ["Bi 0.09 -1.37 3.50", "B 0.00 1.44 -0.02", "N 1.25 0.72 -0.02", "B -1.25 3.61 0.00", "N 0.00 2.89 0.00", "B 2.50 -2.89 -0.01", "B 1.25 -0.72 -0.03", "N 2.50 -1.44 -0.02", "B 2.50 1.44 -0.01", "N 3.75 0.72 0.00", "B 1.25 3.61 0.00", "N 2.50 2.89 0.00", "B 3.75 -0.72 -0.01", "N -3.75 0.72 0.00", "B -2.50 -2.89 -0.01", "N -1.25 -3.61 -0.02", "B -3.75 -0.72 -0.01", "N -2.50 -1.44 -0.02", "B -2.50 1.44 0.00", "N -1.25 0.72 -0.02", "N -2.50 2.89 0.00", "B 0.00 -2.89 -0.03", "N 1.25 -3.61 -0.02", "B -1.25 -0.72 -0.03", "N 0.00 -1.44 -0.05"], "top_of_the_path": ["Bi 0.58 -0.61 -0.36", "B -0.02 1.59 1.05", "N 1.25 0.92 0.97", "B -1.29 3.70 0.74", "N -0.03 3.01 0.85", "B 2.65 -3.09 -0.89", "B 1.58 -1.70 -2.21", "N 2.82 -1.73 -1.54", "B 2.43 1.47 0.34", "N 3.59 0.66 -0.27", "B 1.24 3.67 0.54", "N 2.47 2.93 0.31", "B 3.74 -0.77 -0.73", "N -3.80 0.76 0.55", "B -2.42 -2.80 -0.28", "N -1.21 -3.55 -0.73", "B -3.78 -0.67 0.30", "N -2.49 -1.37 0.18", "B -2.58 1.53 0.83", "N -1.34 0.83 1.05", "N -2.56 2.97 0.77", "B 0.11 -3.17 -1.37", "N 1.36 -3.75 -0.80", "B -1.40 -0.53 0.54", "N 0.41 -2.29 -2.48"]}, "run_times": ["relaxation with r²SCAN+rVV10 in our DFT code (2 atoms): 4 s on 8 vCPUs (AMD EPYC).", "starting structures, relaxed by the learned potential PET-MAD-S 1.6 (72 atoms): 69 s on 4 vCPUs (AMD EPYC).", "r²SCAN+rVV10 relaxations in our DFT code, with searches for lower electronic states, 8 runs (72 to 73 atoms): 25 to 853 s each on 16 vCPUs (AMD EPYC, Intel Xeon).", "a search for resting places and paths, by the learned potential PET-MAD-S 1.6 (73 atoms): 1,145 s on 8 vCPUs (AMD EPYC).", "r²SCAN+rVV10 climbing elastic band in our DFT code, with a search for lower electronic states at its top, 2 runs (73 atoms): 1,014 to 1,226 s each on 16 vCPUs (AMD EPYC).", "single points in our DFT code, with searches for lower electronic states, by r²SCAN+rVV10, rev-vdW-DF2, RPBE, 4 runs (1 to 73 atoms): 55 to 207 s each on 16 vCPUs (AMD EPYC, Intel Xeon).", "HSE06+rVV10 single point in our DFT code, started from r²SCAN+rVV10's, with searches for lower electronic states, 4 runs (1 to 73 atoms): 15 to 20 s each on one H200.", "single points in our DFT code, with searches for lower electronic states, by r²SCAN+rVV10 (72 atoms): 49 s on 16 vCPUs (AMD EPYC).", "r²SCAN+rVV10 relaxation of the solid metal in our DFT code (2 atoms): 11 s on 8 vCPUs (AMD EPYC)."]}